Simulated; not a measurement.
{"formula": "Gd2SnI2", "space_group": "P-3m1", "property": "effective masses", "method": {"name": "r²SCAN+rVV10 without spin–orbit coupling or phonons, as the bare bands' conductivity masses, averaged over each edge's carriers at 300 K", "program": "The DFT code and BoltzTraP2 26.3.1", "known_error": "We have no test on magnets, whose masses depend strongly on the functional."}, "notes": ["A carrier's mass is the harmonic mean over directions.", "The distance to the next band is the least at one k-point, among the states within 0.1 eV of the edge.", "Spin–orbit coupling splits a degenerate valence top, and can make the holes' density-of-states mass lighter.", "The moments are held in their order, which a real crystal may have lost at 300 K. Another order, even of nearly the same energy, can halve or double a heavy mass.", "The remaining notes are on the crystal's structure and ground state.", "With spin–orbit coupling a gap in r²SCAN+rVV10 is usually too narrow, so it needn't be nearer the real one than the gap without.", "r²SCAN+rVV10 can choose the wrong magnetic order, or give one to a crystal that really has none."], "caution": "Some of these results are doubtful; see the notes after them.", "values": {"electron_mass_mₑ": 0.31, "electron_masses_by_direction_mₑ": {"in the ab plane": 0.23, "along c": 1.1}, "electron_density_of_states_mass_mₑ": 1.1, "effective_density_of_conduction_states_at_300_K_per_cm3": 2.8e+19, "conduction_bottom_at": "M", "distance_to_the_next_conduction_band_of_its_spin_eV": 1.03, "hole_mass_mₑ": 0.92, "hole_masses_by_direction_mₑ": {"in the ab plane": 0.63, "along c": 13}, "hole_density_of_states_mass_mₑ": 2.0, "effective_density_of_valence_states_at_300_K_per_cm3": 7.1e+19, "valence_top_at": "Γ", "distance_to_the_next_valence_band_of_its_spin_eV": 0.0}, "structure": {"cell": {"a": 4.399, "c": 10.733}, "sites": [["Gd", "2d", "1/3", "2/3", 0.1601], ["Sn", "1a", 0, 0, 0], ["I", "2d", "1/3", "2/3", 0.6597]], "relaxed_in": "r²SCAN+rVV10", "starting_structure": "a calculated one, made by putting other elements into a structure from the Materials Project or the Crystallography Open Database and relaxing it with the learned potential PET-OMat"}, "ground_state": {"method": "r²SCAN+rVV10", "program": "dft", "energy_above_hull_meV_per_atom": 0, "magnetic_order": "antiferromagnetic"}, "notes_on_the_results": {"notes": ["Spin–orbit coupling, which is left out, takes much of r²SCAN+rVV10's gap, so the real masses may be far from these, and even several times lighter.", "Two bands of one spin meet at the valence top, to within 5 meV.", "The gap of these bands, 0.12 eV, is well under HSE06's, 0.22, so a light band's mass is probably too light.", "The remaining notes are on the crystal's structure and ground state.", "In r²SCAN+rVV10, a gap as narrow as this crystal's is often half the real one, or less."]}, "run_times": {"this_property": ["r²SCAN+rVV10 single point with band energies, 6 runs (5 atoms, 243 k-points, spin-polarised): from 7 s (bands at 50 k-points) to 27 s (bands at 320 k-points) on 16 vCPUs, summing to 87 s.", "BoltzTraP2, band interpolation and Boltzmann transport (5 atoms, 6 bands, 676 irreducible k-points): 38 s on 4 vCPUs (AMD EPYC).", "Together these used 26 vCPU-minutes."]}}